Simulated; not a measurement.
{"material": "amorphous Ta₀.₆Ge₀.₄O₂.₃ on 4H-SiC", "family": "amorphous insulators on GaN and silicon carbide", "design": {"channel": "4H-SiC", "host": "Ta", "guest": "Ge", "share": 0.4, "nitrogen": 0}, "what": "one cell of amorphous Ta₀.₆Ge₀.₄O₂.₃", "formula": "Ta18Ge12O69", "method": "Quenched from the melt with the learned potential PET-MAD, which also gave the vibrations, and relaxed with its cell in r²SCAN (our DFT code). The gap with vibrations is from one snapshot, so its difference from the gap at rest is noisy. A gap is at Γ. It passes over one filled level for every 20 anions, and up to as many empty ones that are spread over fewer than ten atoms. The optical permittivity is from r²SCAN in VASP.", "check_against_measurements": {"summary": "Barriers for holes were compared with 18 photoemission values from three groups, mostly of simple oxides on GaN. A change of insulator within one group's values was 0.63 eV off, against 1.03 eV for predicting no change, but among the metal oxides alone it was hardly better than predicting no change. Barriers for electrons failed the same check (1.6 eV off, no better than no change), and oxynitrides, the interface's own dipole and the other properties are unchecked.", "properties": {"barrier for holes": {"bar": "missed, with an error in a change of 0.63 eV, where 0.5 was allowed and predicting no change gives 1.03", "least_change_taken_as_resolved": "0.65 eV"}}, "failed": {"barrier for electrons": "an error in a change of 1.63 eV, against a bar of 0.50 and 1.60 for predicting no change"}}, "known_limit": "Against 12 measured cases on GaN and SiC, ten of this method's conduction edges were within about 0.8 eV, as often high as low. MgO's was about 3 eV too low, and that of an oxide of Al and Ti 1.5 eV too high. So a change in the barrier for electrons between insulators was no better than predicting none.", "caveats": ["By our own rule, a cell is partly crystallised if its cations' strongest Bragg peak is over half a perfect crystal's. Glassy ones have 0.15 to 0.4 of it, and some lie between.", "The hybrid's gaps of these glasses can miss those of real films by about 2 eV either way. Silica's is 9.9 eV against a measured 8.9 (Afanas'ev and Stesmans, 2000), and MgO's barriers on GaN are 2.3 eV for holes and 0.1 for electrons, against a measured 1.2 and 2.8 (Supardan and colleagues, 2019)."], "quench_ps": 14.4, "partly_crystallised": false, "density_g_cm3": 5.65, "optical_permittivity_zz": 3.394, "gap_ev": {"r2scan": 4.08, "hse06": 5.2, "dielectric_dependent_pbe0": 6.403, "dielectric_dependent_pbe0_with_vibrations": 6.181}, "cations": {"Ge": {"anions_around": 4.083, "median_bond_angstrom": 1.745}, "Ta": {"anions_around": 5.556, "median_bond_angstrom": 1.941}}, "largest_force_left_ev_angstrom": 0.049, "structure_from_learned_potential": {"lattice_angstrom": [[11.529, 0.0, 0.0], [0.0, 11.529, 0.0], [0.0, 0.0, 11.529]], "sites_fractional": [["O", 0.5502, 0.6125, 0.644], ["Ge", 0.6766, 0.1857, 0.0553], ["Ta", 0.3319, 0.7727, 0.6858], ["O", 0.9337, 0.6374, 0.5512], ["O", 0.8654, 0.0785, 0.5712], ["O", 0.016, 0.9436, 0.2003], ["O", 0.1227, 0.4639, 0.2578], ["Ge", 0.5637, 0.6118, 0.4935], ["O", 0.0315, 0.2586, 0.8263], ["O", 0.2336, 0.7599, 0.8234], ["Ta", 0.3418, 0.0213, 0.0319], ["O", 0.4315, 0.4718, 0.114], ["O", 0.065, 0.1512, 0.0103], ["O", 0.3751, 0.0009, 0.8712], ["O", 0.6947, 0.4704, 0.0538], ["Ta", 0.274, 0.4459, 0.1855], ["O", 0.2747, 0.3598, 0.4885], ["O", 0.2769, 0.5918, 0.9751], ["Ta", 0.7661, 0.4067, 0.7388], ["O", 0.6981, 0.561, 0.4502], ["O", 0.949, 0.3047, 0.3222], ["Ta", 0.5642, 0.9077, 0.4931], ["O", 0.4683, 0.0373, 0.1279], ["O", 0.6853, 0.1129, 0.1885], ["Ta", 0.0397, 0.995, 0.0488], ["O", 0.6034, 0.0677, 0.5435], ["O", 0.4379, 0.8956, 0.5917], ["O", 0.4013, 0.391, 0.6605], ["Ta", 0.1713, 0.2631, 0.9305], ["O", 0.8405, 0.4256, 0.59], ["Ge", 0.19, 0.7106, 0.2655], ["O", 0.5687, 0.9532, 0.331], ["O", 0.3183, 0.5827, 0.729], ["O", 0.9925, 0.0822, 0.3565], ["O", 0.5586, 0.2772, 0.0437], ["O", 0.0848, 0.6932, 0.3732], ["O", 0.5009, 0.2423, 0.4196], ["Ta", 0.6045, 0.6697, 0.7936], ["O", 0.8845, 0.9593, 0.9945], ["O", 0.8948, 0.5292, 0.3426], ["O", 0.118, 0.9586, 0.4754], ["Ta", 0.9628, 0.1841, 0.7055], ["Ge", 0.081, 0.6501, 0.5183], ["O", 0.6235, 0.317, 0.6235], ["O", 0.1629, 0.5285, 0.5451], ["Ta", 0.1408, 0.9939, 0.3068], ["Ge", 0.2996, 0.4995, 0.8557], ["O", 0.2356, 0.1784, 0.7857], ["Ta", 0.9136, 0.1935, 0.4348], ["O", 0.2959, 0.6036, 0.2529], ["O", 0.6588, 0.0808, 0.946], ["Ta", 0.3286, 0.5079, 0.5666], ["O", 0.7335, 0.5704, 0.7516], ["O", 0.7034, 0.8644, 0.5734], ["Ta", 0.5388, 0.4366, 0.0028], ["O", 0.4532, 0.5147, 0.4547], ["O", 0.7835, 0.9836, 0.7787], ["O", 0.7503, 0.2257, 0.4281], ["O", 0.2303, 0.8559, 0.3004], ["O", 0.8584, 0.4256, 0.874], ["Ta", 0.0891, 0.9164, 0.6238], ["Ge", 0.6222, 0.2125, 0.5073], ["O", 0.0391, 0.0385, 0.7267], ["Ta", 0.3374, 0.2315, 0.4232], ["O", 0.1164, 0.8889, 0.9576], ["Ge", 0.8126, 0.9487, 0.6356], ["O", 0.9388, 0.4501, 0.109], ["Ta", 0.3428, 0.0843, 0.7233], ["Ge", 0.5076, 0.3222, 0.7389], ["O", 0.478, 0.1757, 0.7552], ["Ge", 0.8268, 0.4035, 0.0208], ["Ge", 0.6002, 0.9863, 0.1886], ["Ta", 0.2252, 0.7532, 0.9855], ["O", 0.342, 0.844, 0.0413], ["O", 0.204, 0.0163, 0.1323], ["O", 0.6896, 0.7926, 0.8654], ["O", 0.009, 0.2476, 0.5609], ["Ge", 0.8418, 0.5371, 0.4845], ["O", 0.1335, 0.7185, 0.1231], ["O", 0.1376, 0.7552, 0.6171], ["Ta", 0.736, 0.9369, 0.9343], ["O", 0.8159, 0.2418, 0.7385], ["O", 0.6219, 0.3747, 0.8299], ["O", 0.6629, 0.8941, 0.0853], ["O", 0.9344, 0.8591, 0.6274], ["Ge", 0.9762, 0.4378, 0.2557], ["O", 0.5531, 0.7511, 0.4387], ["O", 0.2, 0.3683, 0.059], ["O", 0.2984, 0.1753, 0.9958], ["O", 0.1865, 0.4043, 0.8373], ["O", 0.5454, 0.5863, 0.9145], ["O", 0.3394, 0.6823, 0.5494], ["O", 0.2394, 0.1192, 0.3417], ["O", 0.4662, 0.7681, 0.776], ["O", 0.2496, 0.9347, 0.6861], ["O", 0.3343, 0.1348, 0.5617], ["O", 0.4162, 0.3989, 0.8833], ["O", 0.8105, 0.2535, 0.041], ["O", 0.3276, 0.3259, 0.2725]]}, "structure_after_r2scan": {"lattice_angstrom": [[11.8, -0.072, 0.22], [-0.072, 11.711, -0.333], [0.22, -0.333, 11.144]], "sites_fractional": [["O", 0.5447, 0.5997, 0.6539], ["Ge", 0.6682, 0.189, 0.0539], ["Ta", 0.354, 0.8056, 0.7051], ["O", 0.9338, 0.6161, 0.5659], ["O", 0.8679, 0.0872, 0.5637], ["O", 0.0173, 0.9415, 0.2082], ["O", 0.1189, 0.4768, 0.2518], ["Ge", 0.5595, 0.6184, 0.5003], ["O", 0.0247, 0.2502, 0.8455], ["O", 0.2554, 0.7491, 0.8233], ["Ta", 0.3415, 0.0099, 0.0238], ["O", 0.4297, 0.4772, 0.115], ["O", 0.0687, 0.1305, 0.0135], ["O", 0.373, 0.9808, 0.8564], ["O", 0.6939, 0.4704, 0.0627], ["Ta", 0.2732, 0.4532, 0.1866], ["O", 0.2669, 0.3563, 0.5013], ["O", 0.2634, 0.577, 0.9866], ["Ta", 0.7606, 0.403, 0.7299], ["O", 0.6984, 0.5827, 0.4566], ["O", 0.9591, 0.3198, 0.3313], ["Ta", 0.5664, 0.9205, 0.4921], ["O", 0.4639, 0.0283, 0.1216], ["O", 0.6654, 0.1217, 0.1911], ["Ta", 0.0391, 0.9783, 0.0496], ["O", 0.6039, 0.0794, 0.5301], ["O", 0.4471, 0.9356, 0.6153], ["O", 0.4194, 0.3849, 0.6372], ["Ta", 0.172, 0.2416, 0.9339], ["O", 0.83, 0.4124, 0.5677], ["Ge", 0.1849, 0.7148, 0.2754], ["O", 0.562, 0.9445, 0.3243], ["O", 0.306, 0.5508, 0.7388], ["O", 0.0115, 0.1059, 0.3551], ["O", 0.5564, 0.2814, 0.042], ["O", 0.0767, 0.7019, 0.3847], ["O", 0.5054, 0.2478, 0.4086], ["Ta", 0.6102, 0.6673, 0.7983], ["O", 0.8867, 0.9548, 0.9932], ["O", 0.8846, 0.5342, 0.3331], ["O", 0.1206, 0.9712, 0.477], ["Ta", 0.9574, 0.18, 0.7166], ["Ge", 0.0749, 0.6481, 0.5276], ["O", 0.629, 0.3135, 0.622], ["O", 0.1746, 0.542, 0.531], ["Ta", 0.1463, 0.0006, 0.3071], ["Ge", 0.2927, 0.4764, 0.8665], ["O", 0.2318, 0.1559, 0.7851], ["Ta", 0.9202, 0.2085, 0.4398], ["O", 0.2906, 0.6118, 0.2598], ["O", 0.662, 0.0763, 0.9434], ["Ta", 0.3276, 0.507, 0.5732], ["O", 0.7322, 0.5644, 0.7403], ["O", 0.7065, 0.8824, 0.5537], ["Ta", 0.5446, 0.4394, 0.0052], ["O", 0.4472, 0.5304, 0.4517], ["O", 0.7921, 0.9867, 0.7693], ["O", 0.7584, 0.2225, 0.414], ["O", 0.2273, 0.8598, 0.3022], ["O", 0.8493, 0.4327, 0.8696], ["Ta", 0.0861, 0.9141, 0.623], ["Ge", 0.6268, 0.2188, 0.4897], ["O", 0.0254, 0.0313, 0.7325], ["Ta", 0.3426, 0.2408, 0.4174], ["O", 0.1078, 0.8603, 0.9555], ["Ge", 0.8203, 0.9557, 0.6168], ["O", 0.9405, 0.4406, 0.1009], ["Ta", 0.3521, 0.0809, 0.7063], ["Ge", 0.5038, 0.3263, 0.7384], ["O", 0.4707, 0.1819, 0.7571], ["Ge", 0.8227, 0.4024, 0.019], ["Ge", 0.5933, 0.9895, 0.1817], ["Ta", 0.22, 0.7416, 0.9908], ["O", 0.3338, 0.834, 0.0429], ["O", 0.2022, 0.004, 0.1257], ["O", 0.7092, 0.789, 0.8563], ["O", 0.0101, 0.2519, 0.5776], ["Ge", 0.8344, 0.5365, 0.4828], ["O", 0.127, 0.7145, 0.1325], ["O", 0.114, 0.7559, 0.6337], ["Ta", 0.7441, 0.9364, 0.9273], ["O", 0.815, 0.2451, 0.7409], ["O", 0.6199, 0.3777, 0.8309], ["O", 0.6644, 0.8961, 0.0795], ["O", 0.9326, 0.8641, 0.59], ["Ge", 0.977, 0.4428, 0.2514], ["O", 0.5426, 0.7595, 0.4633], ["O", 0.209, 0.3549, 0.0626], ["O", 0.2992, 0.1594, 0.9974], ["O", 0.191, 0.3742, 0.8375], ["O", 0.5525, 0.59, 0.9252], ["O", 0.3453, 0.6944, 0.5866], ["O", 0.2532, 0.1228, 0.3345], ["O", 0.4914, 0.7787, 0.7809], ["O", 0.2443, 0.9363, 0.6784], ["O", 0.3404, 0.1401, 0.5535], ["O", 0.4204, 0.3971, 0.8814], ["O", 0.8002, 0.2562, 0.0395], ["O", 0.3262, 0.3423, 0.2782]]}, "run_times": ["r²SCAN and HSE06 on the channel's crystal in our DFT code (8 atoms): 8 s on 16 vCPUs (Intel Xeon).", "melt, quench and vibrations of the glass with PET-MAD, 6 runs (99 atoms): 1,919 to 2,270 s each on 4 vCPUs (AMD EPYC).", "r²SCAN relaxation of the glass in our DFT code, 6 runs (99 atoms): 188 to 647 s each on 16 vCPUs (AMD EPYC, Intel Xeon).", "levels of the glass in our DFT code, once with HSE06 and twice with dielectric-dependent PBE0, 6 runs (99 atoms): 262 to 554 s each on 16 vCPUs (AMD EPYC, Intel Xeon).", "melt and quench of the insulator on the channel with PET-MAD, 10 runs (279 atoms): 1,323 to 2,116 s each on 16 vCPUs (AMD EPYC).", "r²SCAN relaxation of the stack in our DFT code, 10 runs (375 atoms): 191 to 733 s each on 16 vCPUs (AMD EPYC, Intel Xeon)."]}